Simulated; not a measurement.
{"material": "amorphous SiO₂/largely crystalline HfO₂ with an oxide layer of 75% Sc and 25% Ta", "family": "dipole layers between amorphous silica and largely crystalline hafnia", "design": {"dopant": "Ta", "codopant": "Sc", "share": 75}, "added_cations_1e14_per_cm2": {"Sc": 5.44, "Ta": 1.81}, "method": "Learned potentials made this structure. NEP89 quenched the two films, and PET-MAD relaxed them, and then, with every mass set to 25 u, melted the middle of the stack at 5000 K, held it at 3200 K for 4.5 ps, cooled it to 1400 K in 9 ps and then to 100 K, and relaxed it. r²SCAN at 500 eV (PAW, Γ point, dipole correction) then relaxed it for up to 12 steps, towards 0.12 eV/Å. Atoms tagged 0 stayed where the potentials put them, and those tagged 2 moved as one body. The undoped stacks' and crystalline oxides' values were calculated beforehand in the DFT code, with the same PAW files. A threshold shift is the vacuum step of a blank, which is the same stack with a layer of HfO₂, less this stack's.", "check_against_measurements": "This method missed its check: for six elements, differences between mean shifts were 0.32 V off, where 0.25 was allowed and predicting no change gives 0.44. That supports a large change's direction, and not its size. The other quantities are unchecked. Measured with Sc alone, in other stacks: −0.05 V for a whole film of its oxide, with fixed charge taken out (Adachi et al., ECS Transactions 11(4), 157, 2007).", "limits": "There is no silicon channel, gate metal or fixed charge, and the layer was put at the interface by hand. The potentials have no explicit long-range electrostatics. PET-MAD's energies favour large dipoles more than r²SCAN's do, so it probably exaggerates differences between layers. The slab's free faces can set its gap. The melt's height is fixed by an assumed volume for each oxide, which the added thickness mostly repeats.", "note": "This is one small glass. Its step scatters from glass to glass by 0.6 to 1.2 V, depending on the layer, so only the mean of many is a prediction. A state's shares are as the DFT code divides it among the atoms, and another division would give other shares.", "zero_of_the_shifts": "The blank only adds HfO₂ to HfO₂, which should shift nothing, yet its vacuum step lies 0.26 ± 0.05 V from that of the stack with no layer, for an unknown cause. So the zero of these shifts is unsure by about that much, and those from the blank were mostly more negative than the measured ones. This layer's mean shift is negative from the blank and positive from the stack with no layer, so the calculation doesn't show which way it moves a threshold.", "threshold_shift_of_all_cells_V": {"mean": -0.131, "standard_error": 0.081, "cells": 126, "mean_from_the_stack_with_no_layer": 0.129}, "r2SCAN": {"vacuum_step_hafnia_less_silica_eV": -2.539, "slab_gap_eV": 3.952, "highest_filled_state_shares": {"Si": 0.03, "O": 0.96, "Hf": 0.0, "Sc": 0.01, "Ta": 0.0}, "lowest_empty_state_shares": {"Si": 0.0, "O": 0.38, "Hf": 0.61, "Sc": 0.0, "Ta": 0.0}, "threshold_shift_V": 1.147, "largest_force_left_eV_per_angstrom": 0.114, "dopants": {"Sc": {"effective_coordination_number": 5.16, "oxygen_bond_angstrom": 2.083, "share_of_its_oxygens_on_Si": 0.19, "share_of_its_oxygens_on_Hf": 0.65}, "Ta": {"effective_coordination_number": 4.33, "oxygen_bond_angstrom": 1.885, "share_of_its_oxygens_on_Si": 0.33, "share_of_its_oxygens_on_Hf": 0.22}}, "Si_O_Si_bridges": 44, "oxygens_on_one_Si": 8, "O_O_bonds": 0}, "structure_from_the_learned_potentials": {"cell_angstrom": [10.5, 10.5, 29.0], "elements": "Si O O O O O O O O O Si Si O Si O O O O O Si O O Si Si Si O O Si O O O O O Si Si Si Si O O O Si O Si O O Si O Si O O O O O O O Si Si O O Si O Si Si O O Si O O O O O Si Hf Hf O Hf Hf O O O Hf O Hf O O O O O O O O O O O Hf Hf O O O O O O O O O O O Hf O O O Hf O Hf Hf O Hf O O Hf O Hf Hf O O Hf O O Hf O O Hf Hf O Hf O O O Hf O Hf O O Hf Sc Sc Sc O Ta O O Ta O O O Sc O O O O O Sc O Sc O O", "tags": "0100100000001111101000011001101000111101010101101010101100100110000111101112121222122222222111221122211212211212121112121222111221112121111212211111111111111111111111", "positions_angstrom": [[1.001, 0.464, 6.29], [0.898, 9.253, 9.941], [0.733, 9.462, 5.664], [10.414, 1.648, 5.949], [3.159, 8.085, 10.867], [9.079, 9.995, 8.628], [3.467, 5.588, 7.503], [7.79, 6.24, 5.302], [2.524, 7.428, 5.677], [0.857, 7.606, 7.615], [3.625, 1.691, 6.754], [9.263, 5.832, 5.885], [9.247, 0.898, 12.308], [4.516, 7.185, 11.016], [6.575, 1.985, 12.261], [7.503, 4.349, 12.653], [8.049, 7.968, 12.951], [1.061, 4.887, 7.852], [9.814, 6.802, 15.607], [0.24, 6.236, 8.245], [2.949, 3.075, 7.241], [9.174, 3.035, 7.982], [0.988, 7.881, 6.013], [8.636, 4.571, 11.508], [2.899, 4.565, 11.246], [4.939, 6.402, 5.354], [7.831, 2.153, 5.924], [9.326, 1.833, 11.008], [0.155, 6.455, 9.808], [4.55, 7.909, 7.435], [4.999, 2.148, 10.166], [6.599, 3.22, 7.982], [0.977, 0.293, 7.896], [2.572, 4.368, 8.115], [7.033, 3.009, 13.447], [0.089, 10.402, 9.166], [0.388, 6.368, 11.402], [7.45, 9.122, 10.569], [10.41, 6.859, 5.293], [5.573, 7.79, 12.086], [3.802, 6.824, 6.47], [8.039, 2.114, 10.028], [9.294, 2.764, 6.358], [8.012, 4.666, 9.97], [5.089, 1.95, 6.086], [6.883, 8.761, 12.083], [2.828, 4.188, 9.666], [7.906, 3.385, 8.959], [9.713, 3.344, 11.517], [3.947, 0.714, 7.988], [6.48, 9.995, 13.084], [9.305, 6.053, 7.509], [0.017, 1.231, 10.088], [6.349, 5.993, 7.464], [1.52, 5.283, 11.707], [5.256, 1.306, 11.601], [7.565, 9.588, 8.958], [6.233, 4.165, 5.528], [0.819, 7.788, 12.035], [6.339, 5.727, 5.858], [6.504, 0.295, 8.732], [5.031, 0.754, 9.246], [1.775, 8.889, 11.267], [2.498, 0.951, 5.843], [7.126, 8.416, 7.939], [6.422, 2.822, 6.395], [9.533, 4.225, 5.633], [9.452, 5.883, 11.96], [5.441, 7.121, 9.68], [3.0, 3.197, 12.047], [4.945, 10.41, 10.699], [5.906, 7.376, 8.17], [1.689, 3.029, 19.503], [8.906, 3.038, 19.625], [6.703, 0.429, 15.84], [8.705, 7.09, 23.279], [1.402, 2.864, 16.041], [1.701, 8.345, 21.694], [3.522, 9.56, 19.989], [1.705, 0.37, 21.889], [3.454, 9.757, 22.178], [5.204, 8.345, 21.696], [7.138, 5.512, 18.33], [10.457, 5.941, 23.702], [3.454, 3.134, 23.649], [8.704, 5.618, 21.892], [10.454, 8.38, 23.651], [5.202, 3.094, 21.693], [6.95, 3.133, 23.648], [6.954, 8.383, 23.654], [3.455, 0.694, 23.703], [10.337, 4.127, 15.941], [3.325, 4.31, 20.072], [5.47, 6.626, 17.996], [3.454, 4.506, 22.178], [10.454, 9.755, 22.18], [4.347, 1.063, 12.971], [3.466, 7.07, 19.574], [10.455, 3.132, 23.647], [6.953, 0.693, 23.707], [1.705, 3.095, 21.693], [6.913, 9.591, 19.928], [0.026, 4.195, 20.126], [3.455, 5.943, 23.705], [1.573, 4.376, 17.876], [8.703, 8.345, 21.696], [5.206, 0.369, 21.888], [10.459, 0.367, 18.031], [5.127, 9.306, 17.845], [5.203, 5.62, 21.889], [9.004, 4.35, 18.08], [6.954, 9.756, 22.182], [6.824, 4.135, 16.772], [1.706, 7.09, 23.276], [4.918, 3.014, 19.581], [8.138, 1.831, 18.215], [3.207, 5.725, 18.058], [8.703, 0.369, 21.893], [3.158, 3.682, 15.694], [5.205, 1.84, 23.276], [1.209, 6.87, 18.321], [8.704, 1.841, 23.278], [5.204, 7.09, 23.278], [6.952, 5.944, 23.702], [3.353, 1.764, 19.769], [5.255, 8.115, 19.553], [10.487, 1.68, 19.564], [10.455, 0.693, 23.703], [1.705, 1.842, 23.276], [3.417, 6.688, 16.423], [1.686, 9.751, 18.046], [1.821, 8.378, 19.533], [6.953, 4.506, 22.178], [1.853, 1.777, 17.725], [10.455, 4.506, 22.177], [5.349, 1.641, 18.127], [6.931, 4.071, 19.867], [10.433, 9.207, 20.002], [8.55, 8.353, 19.54], [1.707, 5.62, 21.886], [10.368, 5.755, 17.26], [3.45, 8.384, 23.648], [8.703, 3.095, 21.694], [4.934, 3.025, 16.221], [5.031, 7.798, 16.312], [3.516, 0.398, 18.243], [9.676, 0.976, 14.212], [9.321, 9.636, 14.94], [5.315, 0.161, 14.573], [6.981, 7.001, 19.904], [7.028, 7.751, 15.727], [8.586, 7.976, 14.773], [10.072, 1.477, 16.4], [8.27, 2.493, 14.419], [4.547, 4.137, 17.961], [8.565, 3.05, 16.433], [4.09, 5.67, 11.439], [1.981, 10.219, 12.123], [4.506, 9.093, 14.894], [5.772, 3.149, 14.427], [1.104, 1.808, 14.302], [6.897, 0.211, 17.828], [8.768, 9.692, 17.999], [2.354, 1.515, 12.782], [4.144, 1.16, 15.803], [8.802, 6.795, 18.199]]}, "structure_after_r2SCAN": {"cell_angstrom": [10.5, 10.5, 29.0], "elements": "Si O O O O O O O O O Si Si O Si O O O O O Si O O Si Si Si O O Si O O O O O Si Si Si Si O O O Si O Si O O Si O Si O O O O O O O Si Si O O Si O Si Si O O Si O O O O O Si Hf Hf O Hf Hf O O O Hf O Hf O O O O O O O O O O O Hf Hf O O O O O O O O O O O Hf O O O Hf O Hf Hf O Hf O O Hf O Hf Hf O O Hf O O Hf O O Hf Hf O Hf O O O Hf O Hf O O Hf Sc Sc Sc O Ta O O Ta O O O Sc O O O O O Sc O Sc O O", "tags": "0100100000001111101000011001101000111101010101101010101100100110000111101112121222122222222111221122211212211212121112121222111221112121111212211111111111111111111111", "positions_angstrom": [[1.001, 0.464, 6.29], [0.846, 9.245, 9.936], [0.733, 9.462, 5.664], [10.414, 1.648, 5.949], [3.092, 8.05, 10.796], [9.079, 9.995, 8.628], [3.467, 5.588, 7.503], [7.79, 6.24, 5.302], [2.524, 7.428, 5.677], [0.857, 7.606, 7.615], [3.625, 1.691, 6.754], [9.263, 5.832, 5.885], [9.061, 0.774, 12.192], [4.452, 7.166, 10.975], [6.41, 1.995, 12.149], [7.329, 4.414, 12.53], [7.924, 7.952, 12.885], [1.061, 4.887, 7.852], [9.555, 6.819, 15.434], [0.24, 6.236, 8.245], [2.949, 3.075, 7.241], [9.174, 3.035, 7.982], [0.988, 7.881, 6.013], [8.579, 4.567, 11.502], [2.857, 4.558, 11.24], [4.939, 6.402, 5.354], [7.831, 2.153, 5.924], [9.246, 1.798, 10.983], [0.142, 6.436, 9.814], [4.55, 7.909, 7.435], [4.903, 2.177, 10.056], [6.599, 3.22, 7.982], [0.977, 0.293, 7.896], [2.572, 4.368, 8.115], [6.794, 3.081, 13.282], [0.08, 10.416, 9.163], [0.353, 6.338, 11.408], [7.395, 9.122, 10.549], [10.41, 6.859, 5.293], [5.462, 7.823, 12.054], [3.802, 6.824, 6.47], [7.99, 2.105, 9.998], [9.294, 2.764, 6.358], [8.037, 4.672, 9.945], [5.089, 1.95, 6.086], [6.777, 8.778, 12.026], [2.802, 4.197, 9.666], [7.906, 3.385, 8.959], [9.589, 3.282, 11.598], [3.947, 0.714, 7.988], [6.381, 10.0, 13.046], [9.305, 6.053, 7.509], [0.004, 1.246, 10.106], [6.349, 5.993, 7.464], [1.476, 5.247, 11.732], [5.075, 1.369, 11.496], [7.565, 9.588, 8.958], [6.233, 4.165, 5.528], [0.784, 7.76, 12.034], [6.339, 5.727, 5.858], [6.504, 0.295, 8.732], [5.028, 0.753, 9.198], [1.725, 8.852, 11.245], [2.498, 0.951, 5.843], [7.126, 8.416, 7.939], [6.422, 2.822, 6.395], [9.533, 4.225, 5.633], [9.423, 5.847, 11.982], [5.417, 7.093, 9.672], [2.956, 3.16, 11.997], [4.867, 10.436, 10.647], [5.906, 7.376, 8.17], [1.31, 3.077, 19.215], [8.519, 3.091, 19.359], [6.438, 0.54, 15.673], [8.301, 7.149, 22.993], [1.028, 2.933, 15.783], [1.298, 8.403, 21.408], [3.132, 9.636, 19.707], [1.301, 0.429, 21.603], [3.05, 9.815, 21.892], [4.8, 8.403, 21.41], [6.77, 5.593, 18.062], [10.054, 5.999, 23.416], [3.05, 3.192, 23.363], [8.301, 5.677, 21.607], [10.05, 8.439, 23.365], [4.799, 3.153, 21.407], [6.546, 3.191, 23.363], [6.55, 8.442, 23.368], [3.052, 0.752, 23.417], [9.945, 4.166, 15.708], [2.932, 4.385, 19.797], [5.022, 6.622, 17.779], [3.051, 4.564, 21.892], [10.05, 9.814, 21.895], [4.176, 1.08, 12.851], [3.075, 7.149, 19.346], [10.051, 3.191, 23.361], [6.55, 0.752, 23.422], [1.301, 3.154, 21.407], [6.515, 9.661, 19.667], [-0.36, 4.269, 19.837], [3.051, 6.002, 23.419], [1.218, 4.415, 17.59], [8.3, 8.404, 21.41], [4.802, 0.428, 21.603], [10.082, 0.4, 17.768], [4.743, 9.334, 17.565], [4.799, 5.678, 21.604], [8.605, 4.394, 17.827], [6.55, 9.814, 21.897], [6.426, 4.204, 16.552], [1.302, 7.149, 22.99], [4.528, 3.082, 19.291], [7.741, 1.879, 17.993], [2.843, 5.802, 17.823], [8.3, 0.427, 21.608], [2.79, 3.686, 15.354], [4.801, 1.899, 22.99], [0.854, 6.899, 18.111], [8.3, 1.9, 22.992], [4.8, 7.149, 22.993], [6.549, 6.002, 23.417], [2.962, 1.834, 19.49], [4.848, 8.176, 19.274], [10.112, 1.747, 19.274], [10.051, 0.752, 23.417], [1.302, 1.901, 22.99], [3.006, 6.762, 16.184], [1.302, 9.797, 17.76], [1.435, 8.445, 19.254], [6.549, 4.565, 21.892], [1.497, 1.823, 17.446], [10.052, 4.565, 21.891], [4.987, 1.673, 17.922], [6.532, 4.156, 19.602], [10.047, 9.289, 19.729], [8.167, 8.413, 19.269], [1.303, 5.679, 21.6], [10.026, 5.751, 17.067], [3.046, 8.442, 23.362], [8.3, 3.153, 21.408], [4.556, 3.073, 15.933], [4.672, 7.791, 16.051], [3.138, 0.472, 17.934], [9.379, 0.953, 14.096], [9.089, 9.654, 14.956], [5.086, 0.168, 14.392], [6.586, 7.083, 19.617], [6.738, 7.749, 15.66], [8.317, 8.017, 14.722], [9.702, 1.564, 16.195], [7.993, 2.51, 14.24], [4.098, 4.142, 17.66], [8.171, 3.088, 16.209], [4.047, 5.66, 11.446], [1.932, 10.174, 12.113], [4.239, 9.109, 14.649], [5.495, 3.257, 14.203], [0.788, 1.802, 14.104], [6.511, 0.257, 17.63], [8.382, 9.744, 17.756], [2.144, 1.515, 12.676], [3.847, 1.167, 15.602], [8.472, 6.834, 17.995]]}, "run_times": ["melt and quench of 2 cells with the learned potential PET-MAD, 64 runs (166 atoms): 2,144 to 5,477 s each on 4 vCPUs (AMD EPYC, Intel Xeon).", "r²SCAN relaxation, 127 runs (166 atoms): 121 to 1,001 s each on 16 vCPUs (AMD EPYC, Intel Xeon).", "HSE06 single point, 4 runs (166 atoms): 422 to 528 s each on 16 vCPUs (AMD EPYC)."]}